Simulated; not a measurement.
{"formula": "Ac2NTeF", "space_group": "I-4m2", "property": "spin–orbit splittings at the band edges", "method": {"name": "r²SCAN with spin–orbit coupling", "program": "dft", "known_error": "In our tests on 11 semiconductors with no atom heavier than tellurium, r²SCAN's split-off energies were typically 5% under the measured ones (in Carrier and Wei, arXiv:cond-mat/0403409), while its gaps are usually too narrow, and its spin splittings have had only one test against measurement (Sakano et al., arXiv:1205.3005)."}, "notes": ["The bands, and so the gap, were made self-consistent with spin–orbit coupling, with no atom moved.", "Coordinates of k are in the reciprocal axes of the conventional cell.", "The remaining notes are on the crystal's structure and ground state.", "The gap in r²SCAN+rVV10 is typically 20 to 30% too narrow, by our tests."], "structure": {"cell": {"a": 4.244, "c": 13.739}, "sites": [["Ac", "4e", 0, 0, 0.3474], ["N", "2c", 0, 0.5, 0.25], ["Te", "2a", 0, 0, 0], ["F", "2d", 0, 0.5, 0.75]], "relaxed_in": "r²SCAN+rVV10", "starting_structure": "a calculated one from the Alexandria database"}, "values": {"r²SCAN_gap_without_the_coupling_eV": 1.87, "r²SCAN_gap_with_the_coupling_eV": 1.88, "valence_top_at": "near k = (0.48, 0.48, 0)", "conduction_bottom_at": "zone-boundary point k = (0, 0, 1)", "valence_spin_splitting_meV": 15, "valence_spin_splitting_coefficient_α_eV_Å": 0.22, "conduction_spin_splitting_meV": 0, "conduction_spin_splitting_coefficient_α_eV_Å": "under 0.05"}, "ground_state": {"method": "r²SCAN+rVV10", "program": "dft", "energy_above_hull_meV_per_atom": 0, "magnetic_order": "none"}, "notes_on_the_results": {"notes": ["Without the coupling, neither edge is a threefold level that lies clear of the other bands, so no split-off energy is given.", "Spins at the valence edge: the band's two branches lie 15 meV apart. The edge lies 0.033 Å⁻¹ from the zone-boundary point k = (0.5, 0.5, 0), where time reversal makes them meet, and 3.7 meV higher than the band there. Near that point they part by 2αk, with a linear coefficient α of 0.22 eV Å across [0 0 1] and next to nothing along it. The spins turn the opposite way to k as k goes round the point, in Dresselhaus's pattern. Their component along any one axis makes up at most 56% of their squared length, with each direction of k weighted by its splitting squared. The points that are equivalent to it, or nearly, have other axes, and over them all the share is 50%. Rashba's pattern makes up 0% of the spins' squared length, with the same weights.", "Spins at the conduction edge: the band's two branches lie within 1 meV of each other. Near the zone-boundary point k = (0, 0, 1) they have no splitting that is linear in k, or one with a coefficient under 0.05 eV Å. The fit gives about 0.036, which is too small to be resolved here."]}, "run_times": {"this_property": ["r²SCAN single point, 2 runs (5 atoms): 8 s (72 k-points) and 12 s (288 k-points) on 4 vCPUs (Intel Xeon).", "r²SCAN single point with band energies, 2 runs (5 atoms, 72 k-points): 9 s (bands at 7 k-points) and 16 s (bands at 54 k-points) on 4 vCPUs (Intel Xeon).", "r²SCAN+SOC single point with band energies (5 atoms, 72 k-points, with a search for the band edges over many further k-points): 26 s on 16 vCPUs (AMD EPYC).", "Together these used 9.9 vCPU-minutes."]}}